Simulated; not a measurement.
{"formula": "HoCuGe", "space_group": "P6_3mc", "property": "phonon-limited electrical resistivity", "method": {"name": "Harmonic phonons and their coupling to the electrons by linear response in r²SCAN, without spin–orbit coupling, and then the Boltzmann equation, whose result our own script scales to the converged plasma energy", "program": "our DFT code", "known_error": "In our tests it gave 0.35 to 1.6 times the measured resistivities of 37 compounds, and typically 0.85 times, but no crystal in those tests has 4f moments."}, "notes": ["The mesh of phonons stands for a supercell 13 Å wide. The electrons' smearing of 0.4 eV, with which the phonons were calculated, can hide a weak charge-density wave. For the sums over the Fermi surface, the phonons and their coupling were interpolated onto a much denser mesh.", "The resistivity that is given without an axis is the inverse of the conductivity's mean over directions, the mean free path is a mean too, and the plasma energy a root mean square.", "The 4f moments of Ho, which would scatter the carriers too, are left out.", "In our tests on 20 superconductors, λ in r²SCAN was typically 1.5 times the value inferred from experiment.", "The remaining notes are on the crystal's structure and ground state.", "Ho is calculated as trivalent, with its 4f electrons held in the core, so their moment and levels are left out. Its PAW file is pslibrary's, regenerated with an added f projector that was set by agreement with VASP."], "caution": "Some of these results are doubtful; see the notes after them.", "structure": {"cell": {"a": 4.212, "c": 7.195}, "sites": [["Ho", "2a", 0, 0, 0], ["Cu", "2b", "1/3", "2/3", 0.2165], ["Ge", "2b", "1/3", "2/3", 0.774]], "relaxed_in": "r²SCAN", "starting_structure": "a calculated one from the Materials Project"}, "values": {"resistivity_300K_microohm_cm": 35, "resistivity_by_axis_300K_microohm_cm": {"a": 27, "c": 87}, "resistivity_rise_300K_percent_per_K": 0.36, "resistivity_77K_microohm_cm": 6.0, "resistivity_of_8nm_wire_along_best_of_three_axes_300K_microohm_cm": 69, "current_weighted_mean_free_path_300K_nm": 20, "drude_lifetime_300K_fs": 33, "electronic_thermal_conductivity_by_wiedemann_franz_300K_W_per_m_K": 21, "plasma_energy_eV": 2.1, "plasma_energy_by_axis_eV": {"a": 2.4, "c": 1.3}, "root_mean_square_fermi_speed_1e6_m_per_s": 0.48, "states_of_both_spins_at_fermi_level_per_eV_per_atom": 0.13, "electron_phonon_coupling_lambda": 0.12, "transport_electron_phonon_coupling": 0.13, "phonon_energy_below_which_half_of_the_transport_coupling_lies_meV": 15, "phonon_energy_below_which_half_of_the_resistivity_at_77K_lies_meV": 14}, "ground_state": {"method": "r²SCAN", "program": "our DFT code", "energy_above_hull_meV_per_atom": 0, "magnetic_order_without_4f_moments": "none"}, "notes_on_the_results": {"notes": ["In μΩ cm, the resistivity is 1207 times the transport coupling, λ_tr, over the square of the plasma energy in eV, times 0.97 for how fully 300 K excites the phonons, and times 0.99 for the rest: the current favours the states that scatter least, and the bands change within kT of the Fermi level. The rise with temperature and the value at 77 K are by Ziman's formula, which at 77 K lay 10 to 80% above the full Boltzmann equation in our tests.", "The wire is a square one along a, the best of three directions at right angles, whose walls scatter every electron diffusely. Wires in other directions may differ: in our two tests on cubic metals, they gave up to 7% more in NiAl, and about twice as much in ReO₃.", "The mean free path isn't scaled to the converged plasma energy, and its convergence with the mesh for the Fermi surface wasn't checked. With an eighth of the points on the mesh for the Fermi surface, the resistivity comes out within 1%, and the wire's differs by 1%. The full mesh's density of states is within 3% of the converged one. The phonons' own mesh wasn't refined. At q = (0.5, 0, 0) and q = (0.5, 0, 0.5) in the reciprocal axes of the cell that is given, where a distortion would double the primitive cell, the phonons are merely interpolated, so an instability there could be missed."]}, "run_times": {"this_property": ["Our DFT code, r²SCAN single point, 2 runs (6 atoms): 5 s (144 k-points) and 11 s (1,008 k-points) on 4 vCPUs (AMD EPYC).", "Our DFT code, r²SCAN relaxation (6 atoms, 486 k-points, 2 steps): 9 s on 4 vCPUs (AMD EPYC).", "Our DFT code, r²SCAN DFPT electron–phonon coupling with its ground state, Boltzmann resistivity and Eliashberg equations (6 atoms, 486 k-points, 18-point q-mesh, 9,216-point fine k- and q-mesh): 14 min on 60 vCPUs (Intel Xeon).", "Together these used 14 vCPU-hours."]}}